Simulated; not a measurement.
{"formula": "AgVOF4", "space_group": "P2_1/c", "property": "relaxed structure and formation energy", "method": {"name": "r²SCAN", "program": "dft", "known_error": "On oxides and halides in our tests, it missed measured formation enthalpies by 0.07 eV per atom and volumes by 1% on average. Its competing phases and elements may have used any of our builds. Put on one zero, their energies agreed within 0.13 meV per atom in nine of ten, but about one magnetic run in fifty ended in another state."}, "notes": ["A learned potential took the relaxation's first steps, and DFT finished it. No distortion of lower symmetry was looked for, except any that an order of spins or orbitals brings, so the crystal may be unstable against one.", "The hull is built from a list of measured and predicted phases of these elements, in the same method. Most of those were relaxed by a learned potential and then loosely by DFT, which in a few left the potential's cell as it was.", "In our tests the cohesive energies of 22 transition metals missed by 0.4 eV per atom on average, and a compound carries its elements' errors in proportion.", "A label such as F1 counts that element's sites, in the structure's order.", "A crystal with this formula and space group has been made, but this one began from another, predicted structure, and needn't have the same arrangement of atoms.", "The formation energy is relative to fcc Ag, bcc V, O₂ molecules and F₂ molecules.", "r²SCAN puts Cu's and Ag's filled d levels too high, so such a compound's gap is typically 1 to 2 eV too narrow, and can close."], "caution": "Some of these results are doubtful; see the notes after them.", "structure": {"cell": {"a": 5.44, "b": 4.912, "c": 13.812, "beta": 98.49}, "sites": [["Ag", "4e", 0.174, -0.0317, 0.4158], ["V", "4e", 0.3411, -0.0018, 0.1419], ["O", "4e", 0.1692, 0.7036, 0.5712], ["F", "4e", 0.1164, 0.2875, 0.6878], ["F", "4e", 0.3892, 0.2216, 0.5599], ["F", "4e", 0.3508, 0.3906, 0.3718], ["F", "4e", 0.3809, 0.6749, 0.7592]], "relaxed_in": "r²SCAN", "before_relaxation": {"source": "a calculated one from the Alexandria database", "space_group": "P2_1/c", "cell": {"a": 5.788, "b": 5.292, "c": 14.164, "beta": 100.18}, "sites": [["Ag", "4e", 0.1459, 0.1372, 0.3787], ["V", "4e", 0.3259, 0.1139, 0.1459], ["O", "4e", 0.1633, 0.6145, 0.5951], ["F", "4e", 0.1091, 0.1985, 0.6994], ["F", "4e", 0.2956, 0.1466, 0.5505], ["F", "4e", 0.3842, 0.5357, 0.3788], ["F", "4e", 0.4189, 0.5119, 0.7709]]}}, "values": {"formation_energy_eV_per_atom": -2.466, "energy_above_hull_meV_per_atom": 0, "cohesive_energy_eV_per_atom": 4.45, "band_gap_eV": 1.8, "gap_is_direct": true, "least_direct_gap_eV": 1.8, "density_g_per_cm3": 4.56, "volume_Å3_per_atom": 13.04, "magnetic_order": "none", "dimensions_of_bonding": 3, "is_polar": false, "nearest_neighbours_Å": {"V–O": 1.59, "V–F": 1.79, "Ag–F": 2.34}, "neighbours": {"Ag": "5 F at 2.34 to 2.68 Å and 2 O at 2.49 and 2.51 Å [1 more F at 3.09 Å]", "V": "1 O at 1.59 Å and 5 F (4 at 1.79 to 1.83 and 1 at 2.47 Å) [VOF₄ square pyramid]", "O": "1 V at 1.59 Å and 2 Ag at 2.49 and 2.51 Å", "F1 and F3": "1 V at 1.79 to 1.80 Å and 1 Ag at 2.34 to 2.40 Å (V–F–Ag 122 to 134°)", "F2": "1 V at 1.83 Å and 2 Ag at 2.49 and 2.53 Å", "F4": "2 V at 1.81 and 2.47 Å and 1 Ag at 2.68 Å"}, "shortest_distances_of_other_pairs_Å": {"Ag–Ag": 3.22, "Ag–V": 3.63}, "lowest_mixture_of_other_formulas": [{"formula": "AgVF6", "space_group": "R-3", "share_of_atoms": 0.635, "formation_energy_eV_per_atom": -2.557, "structure_is_from": "Alexandria"}, {"formula": "Ag2VO3F", "space_group": "P2_1/c", "share_of_atoms": 0.222, "formation_energy_eV_per_atom": -1.676, "structure_is_from": "the Materials Project"}, {"formula": "V2O3F4", "space_group": "C2/c", "share_of_atoms": 0.143, "formation_energy_eV_per_atom": -2.771, "structure_is_from": "our own calculations"}], "energy_above_that_mixture_meV_per_atom": -75}, "notes_on_the_results": {"notes": ["The crystal's relaxation moved far from the starting structure.", "Through its 2 O and 5 F, Ag shares edges with 2 Ag and 1 V, and corners with 6 V. Through its 1 O and 5 F, V shares an edge with 1 Ag, and corners with 6 Ag and 2 V (V–F–V 141°).", "Another structure of this formula, one from the Materials Project in space group P2_1/c too, is level with the crystal, and has nearly the same volume.", "No moments survive from a start with parallel spins.", "The band gap is direct, at the zone-boundary point k = (0.5, 0, 0). The conduction bands are as low at a point near k = (0.42, 0.39, 0.25), to within 0.01 eV. Here k is in the reciprocal axes of the conventional cell."]}, "run_times": {"relaxation_and_ground_state": ["The learned potential PET-OMat, first guess at the structure, which DFT may not use (28 atoms): 15 s on 4 vCPUs (AMD EPYC).", "r²SCAN single point, 2 runs (28 atoms): 8 s (112 k-points) and 18 s (24 k-points, spin-polarised) on 16 vCPUs (AMD EPYC).", "r²SCAN relaxation, 2 runs (28 atoms): 9 s (32 k-points, 2 steps) and 28 s (24 k-points, 15 steps) on 16 vCPUs (AMD EPYC).", "r²SCAN single point with band energies, 2 runs (28 atoms, 32 k-points): 12 s (bands at 37 k-points) and 16 s (bands at 72 k-points) on 16 vCPUs (AMD EPYC).", "Together these used 25 vCPU-minutes."]}}